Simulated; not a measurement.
{"material": "amorphous Ca₀.₉Mg₀.₁O₁ on 4H-SiC", "family": "amorphous insulators on GaN and silicon carbide", "design": {"channel": "4H-SiC", "host": "Ca", "guest": "Mg", "share": 0.1, "nitrogen": 0}, "what": "one cell of amorphous Ca₀.₉Mg₀.₁O₁", "formula": "Ca51Mg6O57", "method": "Quenched from the melt with the learned potential PET-MAD, which also gave the vibrations, and relaxed with its cell in r²SCAN (our DFT code). The gap with vibrations is from one snapshot, so its difference from the gap at rest is noisy. A gap is at Γ. It passes over one filled level for every 20 anions, and up to as many empty ones that are spread over fewer than ten atoms. Our DFT code is version 0.2.0, and VASP is version 6.6.1, in our patched build r10. PET-MAD gives forces in two ways, as the gradient of its energy and by a quicker direct prediction, which needn't agree with it. This cell was quenched with the gradient, and the glasses in the method's own check against measurements with the direct forces. The optical permittivity is from r²SCAN in VASP.", "check_against_measurements": {"summary": "Barriers for holes were compared with 18 photoemission values from three groups, mostly of simple oxides on GaN. A change of insulator within one group's values was 0.63 eV off, against 1.03 eV for predicting no change, but among the metal oxides alone it was hardly better than predicting no change. Barriers for electrons failed the same check (1.6 eV off, no better than no change), and oxynitrides, the interface's own dipole and the other properties are unchecked.", "properties": {"barrier for holes": {"bar": "missed, with an error in a change of 0.63 eV, where 0.5 was allowed and predicting no change gives 1.03", "least_change_taken_as_resolved": "0.65 eV"}}, "failed": {"barrier for electrons": "an error in a change of 1.63 eV, against a bar of 0.50 and 1.60 for predicting no change"}}, "known_limit": "Against 12 measured cases on GaN and SiC, ten of this method's conduction edges were within about 0.8 eV, as often high as low. MgO's was about 3 eV too low, and that of an oxide of Al and Ti 1.5 eV too high. So a change in the barrier for electrons between insulators was no better than predicting none.", "caveats": ["By our own rule, a cell is partly crystallised if its cations' strongest Bragg peak is over half a perfect crystal's. Glassy ones have 0.15 to 0.4 of it, and some lie between.", "The hybrid's gaps of these glasses can miss those of real films by about 2 eV either way. Silica's is 9.9 eV against a measured 8.9 (Afanas'ev and Stesmans, 2000), and MgO's barriers on GaN are 2.3 eV for holes and 0.1 for electrons, against a measured 1.2 and 2.8 (Supardan and colleagues, 2019)."], "quench_ps": 14.1, "partly_crystallised": false, "density_g_cm3": 2.97, "optical_permittivity_zz": 3.309, "gap_ev": {"r2scan": 3.375, "hse06": 4.302, "dielectric_dependent_pbe0": 5.478, "dielectric_dependent_pbe0_with_vibrations": 5.199}, "cations": {"Ca": {"anions_around": 5.196, "median_bond_angstrom": 2.347}, "Mg": {"anions_around": 4.167, "median_bond_angstrom": 1.978}}, "largest_force_left_ev_angstrom": 0.014, "structure_from_learned_potential": {"lattice_angstrom": [[12.04, 0.0, 0.0], [0.0, 12.04, 0.0], [0.0, 0.0, 12.04]], "sites_fractional": [["O", 0.2299, 0.246, 0.3257], ["Ca", 0.7348, 0.9662, 0.0003], ["O", 0.3441, 0.6994, 0.2407], ["O", 0.7773, 0.1061, 0.1344], ["Ca", 0.9283, 0.0746, 0.4871], ["O", 0.115, 0.6182, 0.0545], ["Ca", 0.4933, 0.508, 0.5474], ["Ca", 0.6971, 0.2196, 0.8672], ["Ca", 0.9939, 0.596, 0.1856], ["Ca", 0.1975, 0.0212, 0.0643], ["O", 0.9061, 0.8063, 0.9548], ["Ca", 0.5098, 0.7325, 0.0135], ["O", 0.9066, 0.4265, 0.2454], ["Ca", 0.1346, 0.1469, 0.6969], ["O", 0.232, 0.2708, 0.5785], ["Ca", 0.9468, 0.8746, 0.1505], ["Ca", 0.2514, 0.7664, 0.0931], ["Ca", 0.5716, 0.6833, 0.7539], ["O", 0.1589, 0.0754, 0.8674], ["Ca", 0.6215, 0.9735, 0.5242], ["O", 0.8141, 0.4188, 0.4933], ["O", 0.1011, 0.5957, 0.8198], ["Ca", 0.2719, 0.6674, 0.8415], ["Mg", 0.861, 0.0454, 0.729], ["O", 0.1359, 0.0411, 0.5071], ["Ca", 0.5633, 0.9558, 0.7909], ["Mg", 0.042, 0.7081, 0.9391], ["O", 0.3968, 0.0556, 0.7466], ["Ca", 0.7505, 0.9947, 0.2843], ["O", 0.254, 0.8198, 0.7066], ["Mg", 0.1465, 0.197, 0.4576], ["Ca", 0.4595, 0.5703, 0.3006], ["O", 0.9649, 0.9174, 0.7175], ["O", 0.6507, 0.8182, 0.8912], ["O", 0.2865, 0.9663, 0.2276], ["O", 0.9456, 0.2892, 0.002], ["O", 0.4794, 0.153, 0.2327], ["Ca", 0.6796, 0.3361, 0.6236], ["Ca", 0.1072, 0.8737, 0.6056], ["O", 0.5987, 0.8925, 0.3529], ["Ca", 0.2002, 0.6733, 0.3714], ["Ca", 0.4388, 0.1832, 0.8754], ["Ca", 0.7229, 0.5001, 0.3076], ["O", 0.6783, 0.3298, 0.2577], ["Ca", 0.4132, 0.8493, 0.3225], ["Ca", 0.6875, 0.7423, 0.2951], ["Ca", 0.4503, 0.0228, 0.0934], ["O", 0.7414, 0.1213, 0.4303], ["O", 0.3383, 0.5665, 0.4584], ["Mg", 0.9373, 0.2467, 0.8382], ["O", 0.7204, 0.9785, 0.693], ["Ca", 0.0162, 0.9574, 0.8971], ["O", 0.9502, 0.1583, 0.6612], ["O", 0.1284, 0.504, 0.303], ["Ca", 0.6247, 0.2133, 0.1245], ["Ca", 0.1397, 0.9264, 0.3465], ["O", 0.818, 0.3358, 0.7648], ["O", 0.9245, 0.9316, 0.3563], ["O", 0.3349, 0.333, 0.8202], ["Ca", 0.5749, 0.2193, 0.3848], ["Ca", 0.4901, 0.4434, 0.8097], ["O", 0.4179, 0.4363, 0.1836], ["Ca", 0.1989, 0.2528, 0.9303], ["Ca", 0.815, 0.3908, 0.0833], ["O", 0.8485, 0.649, 0.3644], ["O", 0.8341, 0.6481, 0.7035], ["O", 0.0197, 0.0294, 0.0875], ["Mg", 0.9099, 0.1389, 0.0481], ["Ca", 0.9526, 0.3376, 0.6136], ["O", 0.6099, 0.5857, 0.9099], ["Ca", 0.3376, 0.2763, 0.1685], ["O", 0.7602, 0.8455, 0.1501], ["Ca", 0.0172, 0.6264, 0.6589], ["Ca", 0.7684, 0.5097, 0.825], ["O", 0.0794, 0.4736, 0.5684], ["Ca", 0.8288, 0.278, 0.354], ["Ca", 0.2069, 0.4186, 0.7088], ["O", 0.0534, 0.729, 0.5036], ["O", 0.8782, 0.5467, 0.0011], ["Ca", 0.0749, 0.3285, 0.2304], ["O", 0.52, 0.3329, 0.516], ["Ca", 0.8167, 0.8167, 0.7744], ["Ca", 0.264, 0.5239, 0.1212], ["O", 0.3692, 0.6193, 0.9933], ["Ca", 0.2326, 0.4158, 0.4404], ["O", 0.0775, 0.3186, 0.7936], ["Ca", 0.4198, 0.2203, 0.626], ["O", 0.3309, 0.1489, 0.0285], ["O", 0.4608, 0.0804, 0.4939], ["O", 0.8608, 0.0948, 0.8888], ["O", 0.6492, 0.3445, 0.9942], ["Ca", 0.7493, 0.5933, 0.5453], ["O", 0.6286, 0.6165, 0.1666], ["O", 0.0648, 0.7673, 0.2572], ["Ca", 0.3547, 0.7159, 0.5866], ["O", 0.506, 0.835, 0.6412], ["O", 0.3894, 0.8755, 0.0005], ["O", 0.152, 0.8364, 0.9516], ["O", 0.5838, 0.08, 0.9612], ["Ca", 0.3629, 0.9548, 0.5944], ["O", 0.283, 0.8417, 0.453], ["O", 0.6321, 0.514, 0.6759], ["Ca", 0.7575, 0.6942, 0.0198], ["O", 0.6048, 0.5991, 0.4205], ["O", 0.1793, 0.3621, 0.0794], ["Ca", 0.9727, 0.5027, 0.4148], ["O", 0.9983, 0.2461, 0.4212], ["Ca", 0.0469, 0.4597, 0.9512], ["O", 0.5611, 0.2677, 0.7541], ["Ca", 0.5471, 0.4866, 0.0604], ["Mg", 0.9524, 0.7722, 0.386], ["Ca", 0.3478, 0.1, 0.3489], ["Ca", 0.2859, 0.9354, 0.85], ["O", 0.3988, 0.5861, 0.7164]]}, "structure_after_r2scan": {"lattice_angstrom": [[11.977, 0.001, -0.038], [0.001, 12.11, 0.007], [-0.038, 0.007, 11.958]], "sites_fractional": [["O", 0.2298, 0.2448, 0.3228], ["Ca", 0.734, 0.9658, 0.0002], ["O", 0.3437, 0.6994, 0.2432], ["O", 0.7747, 0.1074, 0.1351], ["Ca", 0.9299, 0.0754, 0.4867], ["O", 0.1156, 0.6203, 0.0546], ["Ca", 0.4934, 0.508, 0.5486], ["Ca", 0.6975, 0.2181, 0.866], ["Ca", 0.9934, 0.5953, 0.1851], ["Ca", 0.1946, 0.0231, 0.0647], ["O", 0.9063, 0.8054, 0.9539], ["Ca", 0.5125, 0.7333, 0.0154], ["O", 0.9052, 0.4258, 0.2434], ["Ca", 0.1375, 0.1492, 0.6968], ["O", 0.2311, 0.2734, 0.5777], ["Ca", 0.9474, 0.8716, 0.1489], ["Ca", 0.2529, 0.769, 0.0957], ["Ca", 0.5745, 0.6816, 0.7536], ["O", 0.155, 0.0776, 0.8684], ["Ca", 0.6211, 0.9758, 0.5236], ["O", 0.8126, 0.4163, 0.4916], ["O", 0.1043, 0.5969, 0.8192], ["Ca", 0.2768, 0.6666, 0.8433], ["Mg", 0.8604, 0.0458, 0.7283], ["O", 0.1383, 0.0426, 0.5064], ["Ca", 0.561, 0.9541, 0.7912], ["Mg", 0.0453, 0.7111, 0.9381], ["O", 0.3917, 0.0567, 0.7465], ["Ca", 0.7517, 0.9938, 0.2842], ["O", 0.2541, 0.8197, 0.7095], ["Mg", 0.1475, 0.1977, 0.4561], ["Ca", 0.46, 0.5715, 0.3023], ["O", 0.9637, 0.9175, 0.7176], ["O", 0.6511, 0.8188, 0.891], ["O", 0.2871, 0.963, 0.2261], ["O", 0.9439, 0.2886, 0.0039], ["O", 0.4785, 0.1529, 0.2319], ["Ca", 0.6805, 0.3336, 0.6211], ["Ca", 0.1071, 0.8751, 0.6066], ["O", 0.5994, 0.8928, 0.3524], ["Ca", 0.2001, 0.6727, 0.3735], ["Ca", 0.44, 0.183, 0.8749], ["Ca", 0.7221, 0.4993, 0.3081], ["O", 0.677, 0.3308, 0.2545], ["Ca", 0.4134, 0.8483, 0.324], ["Ca", 0.6883, 0.7415, 0.2972], ["Ca", 0.4493, 0.0222, 0.0933], ["O", 0.7415, 0.1222, 0.4302], ["O", 0.338, 0.567, 0.4603], ["Mg", 0.9388, 0.2456, 0.8386], ["O", 0.7185, 0.9799, 0.6933], ["Ca", 0.0143, 0.9587, 0.8973], ["O", 0.9517, 0.1575, 0.6616], ["O", 0.1293, 0.5036, 0.3008], ["Ca", 0.6222, 0.2139, 0.1222], ["Ca", 0.1395, 0.9247, 0.347], ["O", 0.8184, 0.3344, 0.7645], ["O", 0.9236, 0.9294, 0.3602], ["O", 0.3367, 0.3327, 0.8193], ["Ca", 0.5743, 0.22, 0.383], ["Ca", 0.4963, 0.4399, 0.8101], ["O", 0.4172, 0.4368, 0.1874], ["Ca", 0.2003, 0.2543, 0.9297], ["Ca", 0.8115, 0.3911, 0.0817], ["O", 0.8501, 0.647, 0.3648], ["O", 0.8337, 0.6477, 0.705], ["O", 0.0169, 0.0291, 0.0912], ["Mg", 0.9083, 0.1387, 0.0494], ["Ca", 0.9542, 0.3362, 0.6134], ["O", 0.6135, 0.5874, 0.9114], ["Ca", 0.3381, 0.2775, 0.1678], ["O", 0.7599, 0.8447, 0.1505], ["Ca", 0.0184, 0.6268, 0.6582], ["Ca", 0.7694, 0.5075, 0.8248], ["O", 0.0785, 0.4743, 0.5679], ["Ca", 0.828, 0.277, 0.3511], ["Ca", 0.2079, 0.4205, 0.7086], ["O", 0.0563, 0.7308, 0.5051], ["O", 0.8771, 0.5452, 0.0005], ["Ca", 0.0742, 0.3294, 0.2269], ["O", 0.518, 0.334, 0.5136], ["Ca", 0.8159, 0.8168, 0.7738], ["Ca", 0.2631, 0.5256, 0.1243], ["O", 0.3727, 0.6183, 0.9976], ["Ca", 0.2334, 0.4161, 0.439], ["O", 0.0779, 0.3201, 0.7934], ["Ca", 0.4189, 0.2203, 0.6242], ["O", 0.3303, 0.1488, 0.0282], ["O", 0.461, 0.0813, 0.4935], ["O", 0.8603, 0.0939, 0.8892], ["O", 0.6414, 0.3453, 0.9888], ["Ca", 0.7511, 0.5892, 0.5459], ["O", 0.6277, 0.617, 0.1682], ["O", 0.0647, 0.7664, 0.258], ["Ca", 0.3547, 0.7171, 0.5889], ["O", 0.5053, 0.8357, 0.6411], ["O", 0.392, 0.8744, 0.9983], ["O", 0.1506, 0.8417, 0.9566], ["O", 0.5832, 0.0794, 0.961], ["Ca", 0.3614, 0.9558, 0.5935], ["O", 0.2827, 0.8419, 0.4538], ["O", 0.6337, 0.5092, 0.6771], ["Ca", 0.7577, 0.6935, 0.0178], ["O", 0.6056, 0.6, 0.4234], ["O", 0.18, 0.365, 0.0774], ["Ca", 0.9717, 0.498, 0.4128], ["O", 0.9985, 0.2475, 0.4203], ["Ca", 0.0463, 0.4618, 0.9504], ["O", 0.562, 0.2638, 0.7507], ["Ca", 0.5427, 0.4894, 0.0604], ["Mg", 0.953, 0.7708, 0.387], ["Ca", 0.3465, 0.098, 0.3471], ["Ca", 0.2835, 0.9369, 0.8514], ["O", 0.4022, 0.586, 0.718]]}, "run_times": ["r²SCAN and HSE06 on the channel's crystal in our DFT code (8 atoms): 8 s on 16 vCPUs (Intel Xeon).", "melt and quench of the insulator on the channel with PET-MAD, 10 runs (286 atoms): 1,322 to 2,205 s each on 16 vCPUs (AMD EPYC).", "r²SCAN relaxation of the stack in our DFT code, 10 runs (382 atoms): 250 to 1,157 s each on 16 vCPUs (AMD EPYC, Intel Xeon).", "melt, quench and vibrations of the glass with PET-MAD, on its energy's gradient, 6 runs (114 atoms): 2,410 to 3,316 s each on 4 vCPUs (AMD EPYC).", "r²SCAN relaxation of the glass in our DFT code, 6 runs (114 atoms): 103 to 361 s each on 16 vCPUs (AMD EPYC, Intel Xeon).", "levels of the glass in our DFT code, once with HSE06 and twice with dielectric-dependent PBE0, 6 runs (114 atoms): 290 to 635 s each on 16 vCPUs (AMD EPYC, Intel Xeon)."]}